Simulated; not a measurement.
{"formula": "Pd2RuO6", "space_group": "P4_2/mnm", "property": "Mössbauer parameters", "of": {"nucleus": "99Ru"}, "method": {"name": "r²SCAN", "program": "dft", "known_error": "In our tests its isomer shifts missed 11 measured ones by 0.06 mm/s on average, of a range of 1.9."}, "notes": ["The parameters are for atoms at rest. Velocities are for the γ ray of 89.4 keV. The coupling is eQVzz, for the excited level's tabulated quadrupole moment Q of +231 mb (Stone, IAEA, INDC(NDS)-0833, 2021).", "The hyperfine field rests on the calculated magnetic order, leaves out its orbital and dipolar parts, which can be as large, and isn't given as a value. In our tests on two oxides, with parallel spins, it was 0.9 and 2.9 times the measured one.", "The isomer shift is against Ru metal, from the density at the nucleus by a straight line that is fitted to the measured shifts of 11 sites. Four of those are complex ions, which we calculated in salts of our own choice. We haven't compared this nucleus's calculated couplings with measured ones.", "The gradients are those of the magnetic state, whose order, uneven filling of the orbitals or slight distortion can give a site a gradient or an asymmetry that the structure's symmetry forbids.", "The gradient at Ru depends on how its open d shell is filled, which spin–orbit coupling, left out here, can change. In our tests on four salts of Fe with nearly degenerate d orbitals, the splittings were mostly 1.6 to 3 times too large.", "Where the asymmetry is near 1, the signs and Vzz's axis say little.", "The remaining notes are on the crystal's structure and ground state.", "Without a U, r²SCAN can turn an insulating oxide or halide with moments into a metal.", "r²SCAN can give a metal moments that are too large, or that the real one lacks, and can choose the wrong order."], "caution": "The crystal's structure or ground state is in some doubt; see the notes after the results.", "structure": {"cell": {"a": 4.542, "c": 9.316}, "sites": [["Pd", "4e", 0, 0, 0.333], ["Ru", "2a", 0, 0, 0], ["O", "4f", 0.3022, 0.3022, 0], ["O", "8j", 0.3097, 0.3097, 0.3361]], "relaxed_in": "r²SCAN", "starting_structure": "a calculated one from the Alexandria database"}, "values": {"sites": {"Ru": {"isomer_shift_mm_per_s": -0.1, "quadrupole_coupling_mm_per_s": 0.77, "Vzz_1e21_V_per_m2": 9.93, "asymmetry": 0.88, "Vzz_axis": "at right angles to c (towards a neighbouring O)", "contact_hyperfine_field_T": null}}}, "ground_state": {"method": "r²SCAN", "program": "dft", "energy_above_hull_meV_per_atom": 7, "magnetic_order": "ferromagnetic", "kind_of_order_is_decided_in_this_method": false}, "notes_on_the_results": {"notes": ["At Ru the calculation gives a contact hyperfine field of −31.0 T, counted as positive along the crystal's net spin moment.", "By Löwdin's projections, Ru's d orbitals hold 6.13 electrons, and dxy + dx²−y² − (dxz + dyz)/2 − dz² is +0.35, with z along the axis of Vzz. These counts move charge from anions to cations, so they compare only between sites with like neighbours, and to about 0.03 electron. A positive imbalance makes Vzz more positive, but uneven p orbitals, which aren't counted, often outweigh it.", "The remaining notes are on the crystal's structure and ground state.", "The magnetic order is undecided, since the lowest states are too close to rank with confidence.", "The ground state leaves out spin–orbit coupling, which is strong on Ru, and can change or remove the moments, and with them the order and any gap."]}, "run_times": {"this_property": ["r²SCAN single point with electric field gradients, 2 runs (18 atoms, spin-polarised): 24 s (486 k-points) and 34 s (968 k-points) on 16 vCPUs (AMD EPYC).", "r²SCAN single point (18 atoms, 486 k-points, spin-polarised): 31 s on 16 vCPUs (AMD EPYC).", "Together these used 24 vCPU-minutes."]}}